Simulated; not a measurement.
{"formula": "C12H12CdN12", "space_group": "P-1", "property": "Seebeck coefficient against doping and temperature", "of": {"carriers": "electrons"}, "method": {"name": "Boltzmann equation at a constant relaxation time, on r²SCAN's bands with spin–orbit coupling and without rVV10", "program": "The DFT code and BoltzTraP2 26.3.1", "known_error": "In our only tests with gaps over 1 eV in r²SCAN, on three oxides and TiCoSb, whose gaps reach 2.2 eV, it fell short of all 14 measured coefficients, typically by a third. Our checks add no k-points between the lines that a note describes, so a value can occasionally be off by several times what they show, above all where many bands cross near an edge, as in a supercell."}, "notes": ["Each mass is that of one parabolic band with as many electrons and the same conductivity or Seebeck coefficient.", "The values without an axis are for grains of all orientations side by side. In so low a symmetry the axes are the conductivity's principal ones, which are found anew at each doping and temperature.", "While one sign of carrier conducts, the coefficient depends on how the relaxation time changes with energy, and not on its length. The second set of values has scattering in proportion to the density of states, which in doped crystals missed measurements by more, nearly always falling short, and sometimes had the wrong sign.", "The highest power factor is sought among the dopings of 10¹⁷ to 10²¹ per cm³ that give the coefficient the carriers' own sign, and leave the Fermi level within 0.5 eV of the gap.", "Doping only moves the Fermi level in the static crystal's bands, which is crude at 10²¹ per cm³. Phonon drag and polarons are left out, and whether the crystal can be so doped or so heated isn't calculated.", "The remaining notes are on the crystal's structure and ground state.", "The gap in r²SCAN+rVV10 is typically 20 to 30% too narrow, by our tests."], "structure": {"cell": {"a": 6.346, "b": 7.591, "c": 9.673, "alpha": 104.85, "beta": 96.82, "gamma": 112.52}, "sites": [["Cd", "1a", 0, 0, 0], ["C", "2i", 0.0894, 0.9549, 0.6599], ["C", "2i", 0.2603, 0.7325, 0.141], ["C", "2i", 0.2631, 0.8249, 0.7725], ["C", "2i", 0.3451, 0.4634, 0.1319], ["C", "2i", 0.4006, 0.5253, 0.5219], ["C", "2i", 0.4911, 0.7524, 0.5893], ["N", "2i", 0.1165, 0.9112, 0.7866], ["N", "2i", 0.1872, 0.836, 0.1018], ["N", "2i", 0.2082, 0.8986, 0.5689], ["N", "2i", 0.3521, 0.3076, 0.0841], ["N", "2i", 0.3186, 0.8164, 0.643], ["N", "2i", 0.3483, 0.6341, 0.2], ["H", "2i", 0.0172, 0.9699, 0.3645], ["H", "2i", 0.2549, 0.4684, 0.4252], ["H", "2i", 0.3357, 0.7742, 0.8527], ["H", "2i", 0.3327, 0.4517, 0.6012], ["H", "2i", 0.3612, 0.1899, 0.3159], ["H", "2i", 0.4522, 0.172, 0.4903]], "relaxed_in": "r²SCAN+rVV10", "starting_structure": "a measured one from the Crystallography Open Database"}, "values": {"net_doping_per_cm3": [1e+18, 1e+19, 1e+20, 1e+21], "seebeck_coefficient_microvolt_per_K": {"300 K": [-672, -474, -277, -87], "600 K": [-731, -533, -335, -138], "900 K": [-761, -562, -364, -164]}, "seebeck_coefficient_with_scattering_by_density_of_states_microvolt_per_K": {"300 K": [-637, -439, -246, -73], "600 K": [-708, -510, -312, -118], "900 K": [-745, -546, -348, -152]}, "seebeck_coefficient_by_axis_microvolt_per_K": {"best conducting": {"300 K": [-682, -484, -286, -94], "600 K": [-734, -536, -337, -137], "900 K": [-758, -560, -361, -160]}, "second": {"300 K": [-657, -459, -261, -65], "600 K": [-717, -519, -321, -129], "900 K": [-752, -554, -356, -160]}, "third": {"300 K": [-662, -464, -270, -111], "600 K": [-767, -568, -372, -187], "900 K": [-805, -606, -408, -211]}}, "conductivity_over_relaxation_time_1e18_per_ohm_m_s": {"300 K": [0.0069, 0.069, 0.68, 5.6], "600 K": [0.0052, 0.052, 0.51, 4.4], "900 K": [0.004, 0.04, 0.4, 3.5]}, "conductivity_over_relaxation_time_by_axis_1e18_per_ohm_m_s": {"best conducting": {"300 K": [0.012, 0.12, 1.2, 11], "600 K": [0.0099, 0.099, 0.98, 8.6], "900 K": [0.0077, 0.077, 0.76, 6.7]}, "second": {"300 K": [0.0069, 0.069, 0.67, 4.7], "600 K": [0.0046, 0.046, 0.45, 3.6], "900 K": [0.0034, 0.034, 0.33, 2.8]}, "third": {"300 K": [0.0013, 0.013, 0.12, 0.98], "600 K": [0.0011, 0.011, 0.11, 1.0], "900 K": [0.001, 0.01, 0.1, 1.0]}}, "fermi_level_above_the_conduction_band_bottom_eV": {"300 K": [-0.14, -0.08, -0.02, 0.07], "600 K": [-0.34, -0.22, -0.1, 0.04], "900 K": [-0.55, -0.38, -0.19, 0.0]}, "conductivity_mass_in_electron_masses": {"300 K": [4.1, 4.1, 4.2, 5.0], "600 K": [5.4, 5.4, 5.5, 6.4], "900 K": [7.0, 7.0, 7.1, 8.0]}, "seebeck_mass_in_electron_masses": {"300 K": [4.0, 4.0, 3.9, 3.1], "600 K": [3.2, 3.2, 3.1, 2.7], "900 K": [2.6, 2.6, 2.6, 2.3]}, "highest_power_factor_over_relaxation_time_1e10_W_per_m_K2_s": {"300 K": 6.7, "600 K": 9.3, "900 K": 9.8}, "doping_at_that_power_factor_per_cm3": {"300 K": 3e+20, "600 K": 6e+20, "900 K": 7e+20}, "seebeck_coefficient_at_that_power_factor_microvolt_per_K": {"300 K": -177, "600 K": -187, "900 K": -194}, "gap_of_these_bands_eV": 4.7}, "ground_state": {"method": "r²SCAN+rVV10", "program": "dft", "energy_above_hull_meV_per_atom": 231, "magnetic_order": "none"}, "notes_on_the_results": {"notes": ["The bands have a gap of 4.70 eV, against a gap of 4.70 eV without spin–orbit coupling.", "Within 0.3 eV of their bottom, the conduction bands have minima at Γ (one valley) and at a point near k = (0.07, 0.23, −0.46) (2 valleys, 0.16 eV higher). Here k is in the reciprocal axes of the conventional cell. Valleys with a barrier of under 15 meV between them count as one. Where two bands cross, the interpolation can make the crossing look like a valley.", "The sums count the calculated bands' states within 1.2 eV of the band edges, with BoltzTraP2's limit on the Fermi function's argument (fd._FD_XMAX) set to 60. For the second set, our script finds the mean squared velocity at each energy in bins of 0.005 meV, on up to eight randomly shifted k-meshes.", "BoltzTraP2 interpolated the bands from 338 k-points that symmetry leaves distinct, and misses further points near the edges by about 1 meV. The crystal's lattice planes lie up to 9.1 Å apart, so each k-point near a band edge was put on a line of 16 across the zone, at right angles to those planes. As a check, the sums were repeated with lines of half as many, and with a Fourier series that is smoother from one line to the next, each time with other random shifts. That changes the given tables of Seebeck coefficients and conductivities by 2% or less, with a coefficient's size taken as at least 86 μV/K and at most 500.", "The remaining notes are on the crystal's structure and ground state.", "Its volume ends 6% smaller than in the measured structure from which it began. The calculation leaves out thermal and zero-point expansion."]}, "run_times": {"this_property": ["r²SCAN single point, 2 runs (37 atoms): 9 s (36 k-points) and 19 s (120 k-points) on 16 vCPUs (AMD EPYC).", "r²SCAN single point with band energies, 2 runs (37 atoms, 36 k-points): 12 s (bands at 52 k-points) and 20 s (bands at 103 k-points) on 16 vCPUs (AMD EPYC).", "r²SCAN+SOC single point with band energies, 2 runs (37 atoms, 36 k-points): 54 s (bands at 62 k-points) and 72 s (bands at 73 k-points) on 16 vCPUs (AMD EPYC).", "r²SCAN+SOC single point with band energies (37 atoms, 36 k-points, bands at 249 k-points): 4.1 min on 16 vCPUs (Intel Xeon).", "BoltzTraP2, band interpolation and Boltzmann transport, 3 runs (37 atoms, 14 bands): from 17 s (170 irreducible k-points) to 20 s (338 irreducible k-points) on 4 vCPUs (AMD EPYC), summing to 56 s.", "BoltzTraP2, band interpolation and search for valleys (37 atoms, 14 bands, 95 irreducible k-points): 3 s on 4 vCPUs (Intel Xeon).", "Together these used 2.0 vCPU-hours."]}}